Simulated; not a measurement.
{"formula": "ZnGeN2", "space_group": "I-42d", "property": "phonon spectrum", "method": {"name": "harmonic phonons by finite displacements in r²SCAN", "program": "The DFT code for the forces and phonopy 4.13 for the interpolation, with our own scripts for the force constants and sums", "known_error": "In our tests of r²SCAN on insulators without moments, the highest optical frequency at Γ, without any longitudinal shift, was typically 1.3% from the measured one (91 crystals) and the entropy at 298 K 1.2% (62), with nine in ten within about 6 and 4%, but one soft polar mode was 30% too low."}, "notes": ["The force constants are from frozen waves at 10 distinct wavevectors, on a superlattice that is at least 12 Å across.", "The LO–TO splitting is from Born charges and ε∞ found by perturbation theory with r²SCAN.", "The optical frequencies at Γ are without the shift of the longitudinal modes.", "The sums over the modes are given whether or not the crystal survives to each temperature, and leave out anharmonicity and thermal expansion.", "An instability between the calculated wavevectors could be missed, as could a weak one to a uniform strain.", "The Debye temperature is that of a Debye spectrum with the same mean frequency, and can lie far from the usual one, which rests on the sound waves.", "The dispersion's lines are in the reciprocal axes of the conventional cell, and run from Γ up to the wave that doubles the primitive cell. A point with * is interpolated, which is least sure for the lowest branches, and can make a real mode imaginary. At ζ = 0 the longitudinal modes have their shift for that direction.", "Wavevectors q are in the reciprocal axes of the conventional cell.", "The remaining notes are on the crystal's structure and ground state.", "The gap in r²SCAN is typically 20 to 30% too narrow, by our tests."], "structure": {"cell": {"a": 4.552, "c": 8.742}, "sites": [["Zn", "4a", 0, 0, 0], ["Ge", "4b", 0, 0, 0.5], ["N", "8d", 0.2823, 0.25, 0.125]], "relaxed_in": "r²SCAN", "starting_structure": "a calculated one from the Alexandria database"}, "values": {"has_imaginary_modes": false, "highest_frequency_cm-1": 819, "optical_frequencies_at_gamma_cm-1": [171, 171, 176, 186, 230, 230, 297, 297, 359, 481, 481, 485, 567, 584, 584, 620, 666, 726, 726, 741, 766], "highest_longitudinal_frequency_at_gamma_cm-1": 819, "frequencies_at_zone_boundary_cm-1": {"q = (1/2, 0, 1/2)": [123, 131, 158, 159, 165, 183, 212, 214, 241, 264, 297, 321, 464, 496, 529, 530, 596, 630, 646, 679, 724, 739, 773, 779], "q = (1/2, 1/2, 0)": [129, 129, 133, 133, 145, 145, 200, 200, 272, 272, 334, 334, 483, 483, 510, 510, 596, 596, 651, 651, 730, 730, 771, 771], "q = (0, 0, 1)": [141, 141, 145, 145, 162, 162, 189, 189, 249, 249, 327, 327, 474, 474, 556, 556, 605, 605, 654, 654, 718, 718, 793, 793]}, "dispersion_cm-1": {"(ζ, 0, 0)": {"ζ = 0": [0, 0, 0, 171, 171, 176, 186, 230, 233, 297, 301, 359, 481, 485, 502, 567, 584, 620, 666, 669, 726, 741, 766, 790], "ζ = 1/4*": [76, 85, 120, 160, 165, 185, 187, 224, 227, 291, 296, 347, 474, 499, 502, 556, 596, 612, 661, 679, 721, 747, 767, 785], "ζ = 1/2": [129, 134, 140, 150, 188, 192, 203, 204, 227, 280, 297, 319, 462, 500, 525, 532, 599, 622, 649, 684, 721, 740, 773, 780], "ζ = 3/4*": [131, 135, 156, 163, 163, 177, 186, 192, 261, 264, 307, 319, 466, 491, 529, 550, 596, 624, 645, 672, 719, 726, 785, 785], "ζ = 1": [141, 141, 145, 145, 162, 162, 189, 189, 249, 249, 327, 327, 474, 474, 556, 556, 605, 605, 654, 654, 718, 718, 793, 793]}, "(ζ, ζ, 0)": {"ζ = 0": [0, 0, 0, 171, 171, 176, 186, 230, 233, 297, 301, 359, 481, 485, 502, 567, 584, 620, 666, 669, 726, 741, 766, 790], "ζ = 1/8*": [42, 63, 96, 166, 167, 182, 184, 224, 232, 291, 302, 353, 482, 484, 508, 562, 588, 615, 664, 671, 729, 739, 766, 789], "ζ = 1/4": [81, 116, 150, 152, 175, 181, 185, 198, 234, 282, 310, 340, 477, 488, 519, 544, 595, 602, 659, 669, 733, 734, 766, 784], "ζ = 3/8*": [114, 134, 136, 148, 158, 161, 176, 224, 238, 282, 325, 336, 475, 491, 518, 520, 593, 598, 652, 659, 729, 734, 767, 777], "ζ = 1/2": [129, 129, 133, 133, 145, 145, 200, 200, 272, 272, 334, 334, 483, 483, 510, 510, 596, 596, 651, 651, 730, 730, 771, 771]}, "(0, 0, ζ)": {"ζ = 0": [0, 0, 0, 171, 171, 176, 187, 230, 230, 297, 297, 359, 481, 481, 567, 584, 584, 589, 620, 666, 726, 726, 766, 819], "ζ = 1/4*": [46, 46, 62, 169, 169, 175, 186, 224, 224, 303, 303, 352, 480, 480, 566, 582, 587, 587, 626, 665, 725, 725, 769, 817], "ζ = 1/2": [88, 88, 120, 163, 163, 170, 186, 210, 210, 313, 313, 329, 478, 478, 562, 570, 594, 594, 637, 663, 722, 722, 774, 811], "ζ = 3/4*": [121, 121, 155, 156, 156, 165, 196, 196, 205, 294, 323, 323, 476, 476, 557, 560, 602, 602, 646, 659, 719, 719, 783, 803], "ζ = 1": [141, 141, 145, 145, 162, 162, 189, 189, 249, 249, 327, 327, 474, 474, 556, 556, 605, 605, 654, 654, 718, 718, 793, 793]}}, "density_of_states": {"bin_width_cm-1": 50, "percent_of_modes": [0, 2, 11, 17, 7, 6, 8, 0, 0, 8, 8, 5, 7, 6, 8, 8, 0]}, "mean_frequency_cm-1": 416, "mean_frequency_by_element_cm-1": {"Zn": 189, "Ge": 282, "N": 597}, "debye_temperature_of_the_mean_frequency_K": 799, "widest_gap_cm-1": 102, "branch_groups": [{"branches": 12, "range_cm-1": [0, 359], "kinetic_energy_percent": {"Zn": 48, "Ge": 44}}, {"branches": 8, "range_cm-1": [461, 684], "kinetic_energy_percent": {"N": 92}}, {"branches": 2, "range_cm-1": [718, 747], "kinetic_energy_percent": {"N": 92}}, {"branches": 2, "range_cm-1": [766, 819], "kinetic_energy_percent": {"N": 94}}], "zero_point_energy_meV_per_atom": 77.4, "vibrational_free_energy_meV_per_atom": {"50 K": 77, "100 K": 76, "200 K": 69, "298 K": 55, "600 K": -22, "1000 K": -177}, "vibrational_entropy_J_per_K_mol_atoms": {"50 K": 0.7, "100 K": 3.7, "200 K": 10.6, "298 K": 16.8, "600 K": 31.1, "1000 K": 43.0}, "isochoric_heat_capacity_J_per_K_mol_atoms": {"50 K": 2.2, "100 K": 6.9, "200 K": 13.4, "298 K": 17.6, "600 K": 22.5, "1000 K": 24.0}, "isochoric_specific_heat_at_298_K_J_per_g_K": 0.424, "mean_on_site_force_constant_N_per_m": {"Zn": 166, "Ge": 445, "N": 314}, "rms_displacement_along_one_axis_at_298_K_Å": {"Zn": 0.07, "Ge": 0.055, "N": 0.064}, "rms_displacement_along_one_axis_at_0_K_Å": {"Zn": 0.04, "Ge": 0.033, "N": 0.049}, "rms_displacement_by_axis_at_298_K_Å": {"Zn": {"c": 0.074, "perpendicular to c": 0.068}, "Ge": {"c": 0.055, "perpendicular to c": 0.055}, "N": {"c": 0.065, "perpendicular to c": 0.063}}}, "measured": ["Measured on ZnGeN2 (Pna21): highest zone-centre phonon 785.9 cm⁻¹ (single crystal, polarized micro-Raman)."], "ground_state": {"method": "r²SCAN", "program": "dft", "energy_above_hull_meV_per_atom": 6, "magnetic_order": "none"}, "notes_on_the_results": {"notes": ["The zone's boundary is listed only where a wave doubles the cell. The softest mode there has 53% of its kinetic energy on Ge, 35% on Zn and 12% on N.", "The remaining notes are on the crystal's structure and ground state.", "The crystal lies 6 meV per atom above another structure of this formula, a measured one (COD 1528213) in space group Pna2_1."]}, "run_times": {"this_property": ["r²SCAN single point, 9 runs (8 atoms, 256 k-points): 8 to 15 s each on 4 vCPUs (AMD EPYC), summing to 2.1 min.", "r²SCAN single point, 60 runs: from 10 s (16 atoms, 128 k-points) to 41 s (32 atoms, 64 k-points) on 16 vCPUs, summing to 20 min.", "r²SCAN DFPT permittivity and Born charges with their ground state (8 atoms, 147 k-points, further k-points of its own for the field's response): 24 s on 4 vCPUs (AMD EPYC).", "phonopy, phonon spectrum and thermal properties from given force constants (8 atoms): 4 s on 4 vCPUs (AMD EPYC).", "phonopy, phonon density of states from given force constants (8 atoms): 3 s on 4 vCPUs (AMD EPYC).", "phonopy, phonon dispersion from given force constants (8 atoms): 2 s on 4 vCPUs (AMD EPYC).", "Together these used 5.6 vCPU-hours."]}}